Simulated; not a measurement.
{"formula": "MgAg2Al", "space_group": "Fm-3m", "property": "Bader charges", "method": {"name": "r²SCAN, with Bader's analysis of the density", "program": "our DFT code", "known_error": "In our tests on over 100 crystals, our DFT code's and VASP's mean charges of an element differed by 0.01 e in the median, and by about 0.3 e at most, in perchlorates, where our DFT code's match a calculation with all the electrons."}, "notes": ["A Bader charge is not an oxidation state: in a salt it's usually smaller, and in an alloy it also counts how the atoms share the space.", "Our own script averages the atoms' charges, and gives any maximum of the density on a bond between two like atoms of a non-metal or metalloid to those atoms.", "Electrons between the atoms, as in an electride, count as an atom's unless the density has a maximum there."], "structure": {"cell": {"a": 6.459}, "sites": [["Mg", "4a", 0, 0, 0], ["Ag", "8c", 0.25, 0.25, 0.25], ["Al", "4b", 0.5, 0.5, 0.5]], "relaxed_in": "r²SCAN", "starting_structure": "a calculated one from the Open Quantum Materials Database"}, "values": {"mean_charges_e": {"Mg": 1.61, "Ag": -1.19, "Al": 0.77}, "mean_basin_volumes_Å3": {"Mg": 5.7, "Ag": 24.1, "Al": 13.5}}, "ground_state": {"method": "r²SCAN", "program": "our DFT code", "energy_above_hull_meV_per_atom": 0, "magnetic_order": "none"}, "run_times": {"this_property": ["Our DFT code, r²SCAN single point with Bader charges (4 atoms, 15×15×15 k-mesh): 9 s on 4 vCPUs (AMD EPYC)."]}}